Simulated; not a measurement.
{"formula": "Bi2SbS4I", "space_group": "C2/m", "property": "refractive index and optical absorption", "method": {"name": "r²SCAN with spin–orbit coupling, by independent particles, with the shift that would give HSE06's gap without the coupling, and without excitons, local fields or phonons", "program": "dft", "known_error": "In our tests it missed 15 measured gaps of compounds of Tl, Pb or Bi by 0.4 eV on average, mostly too low, and eight refractive indices were 4% too high."}, "notes": ["Each transition is smeared by 0.1 eV, which limits how well an onset is placed.", "Local fields would lower the index and the absorption most for light polarised perpendicular to its layers. In our tests on four layered semiconductors, that index less the one within the layers was 0.2 to 0.6 too high, so a large birefringence may be half the real one, and a small one many times too small or of the wrong sign.", "The remaining notes are on the crystal's structure and ground state.", "The ground state's two gaps alone don't show whether spin–orbit coupling has inverted the bands.", "Without spin–orbit coupling, the gap in r²SCAN+rVV10 of a compound of Pb, Bi or Po can be far wider than the real one, as it is in PbTe and Bi₂Te₃.", "With spin–orbit coupling a gap in r²SCAN+rVV10 is usually too narrow, unless the bands are inverted, so it needn't be nearer the real one than the gap without."], "values": {"refractive_index_at_long_wavelengths": 3.92, "electronic_permittivity": 15.4, "refractive_index_at_589_nm": 4.21, "refractive_index_at_589_nm_by_polarisation": {"along b": 3.86, "at 3° from c": 4.19, "nearly perpendicular to the bc plane": 4.57}, "birefringence_at_long_wavelengths": 0.597, "birefringence_at_589_nm": 0.715, "abbe_number": null, "onset_of_direct_absorption_at_1_per_μm_eV": 0.88, "onset_above_band_gap_eV": 0.43, "onset_of_direct_absorption_at_10_per_μm_eV": 1.37, "direct_absorption_at_589_nm_per_μm": 30, "efficiency_of_an_ideal_solar_cell_0.5_μm_thick_by_direct_absorption_percent": 8.9}, "structure": {"cell": {"a": 12.906, "b": 3.971, "c": 9.054, "beta": 114.21}, "sites": [["Bi", "4i", 0.2152, 0, 0.7481], ["Sb", "2a", 0, 0, 0], ["S", "4i", 0.1665, 0, 0.3101], ["S", "4i", 0.3741, 0, 0.0593], ["I", "2d", 0, 0.5, 0.5]], "relaxed_in": "r²SCAN+rVV10", "starting_structure": "a calculated one from the Alexandria database"}, "ground_state": {"method": "r²SCAN+rVV10", "program": "dft", "energy_above_hull_meV_per_atom": 47, "magnetic_order": "none"}, "notes_on_the_results": {"notes": ["Every transition is moved up by 0.29 eV, which without the coupling would make the least direct gap 1.20 eV, as in HSE06. The coupling narrows r²SCAN's least direct gap by 0.37 eV, to 0.54 eV, which the shift makes 0.83 eV. It narrows r²SCAN's band gap by 0.33 eV, and the same change turns the 0.77 eV in HSE06 into 0.45 eV.", "Some polarisation reaches 1 per μm at 0.83 eV, and at 1.11 eV all of them do, a spread of 0.28 eV. The first polarisation lies at 5° from a and the last perpendicular to the ab plane, 83° apart.", "Up to 8 eV, the mean ε₂, smoothed by 0.1 eV, has a peak of 17 at 3.2 eV.", "Light of 589 nm lies above the direct gap, so the index there is the real part of a complex one, which we haven't tested and which can change fast with the wavelength. The mean index doesn't rise from 656 nm to 486, where it is 4.31 and 4.18, so it has no Abbe number.", "Sunlight (AM1.5G) offers 66.8 mA/cm² above the band gap of 0.45 eV, of which a film 500 nm thick on a mirror, with no reflection at its front, absorbs 51.4 by direct transitions. With only the radiative loss of a perfect absorber with that gap, a film's efficiency would be 8.9%.", "Without the coupling, by the same functional and shift, absorption would reach 1 per μm at 1.28 eV, which is 0.51 eV above its band gap of 0.77 eV; the spread between polarisations would be 0.27 eV; at 589 nm the absorption would be 21 per μm and the index 4.52; a film's efficiency would be 16.5%."]}, "run_times": {"this_property": ["r²SCAN single point, 2 runs (8 atoms): 14 s (48 k-points) and 19 s (200 k-points) on 4 vCPUs (Intel Xeon).", "r²SCAN single point with band energies (8 atoms, 108 k-points, bands at 180 k-points): 4 s on 16 vCPUs (AMD EPYC).", "r²SCAN single point with band energies, 4 runs (8 atoms, 108 k-points): from 16 s (bands at 11 k-points) to 29 s (bands at 50 k-points) on 4 vCPUs (Intel Xeon), summing to 85 s.", "HSE06 single point with band energies (8 atoms, 81 k-points, bands at 10 k-points): 38 s on 16 vCPUs (Intel Xeon).", "r²SCAN+SOC single point with band energies (8 atoms, 81 k-points, with a search for the band edges over many further k-points): 5 s on 16 vCPUs (AMD EPYC).", "r²SCAN+SOC ground state and band symmetries (8 atoms, 8×8×8 k-mesh): 2.4 min on 16 vCPUs (Intel Xeon).", "r²SCAN+SOC single point with independent-particle optics (8 atoms, 288 k-points, 2,304-point k-mesh for the optics, 164 bands): 3.2 min on 16 vCPUs (AMD EPYC).", "r²SCAN single point with independent-particle optics (8 atoms, 288 k-points, 2,304-point k-mesh for the optics, 82 bands): 75 s on 16 vCPUs (Intel Xeon).", "r²SCAN single point with independent-particle optics (8 atoms, 144 k-points, 82 bands, k·p interpolation between the k-points): 70 s on 4 vCPUs (Intel Xeon).", "Together these used 2.3 vCPU-hours."]}}